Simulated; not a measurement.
{"formula": "KAgHfS3", "space_group": "P2_1/m", "property": "orbital make-up of the electronic states", "method": {"name": "r²SCAN, with Löwdin's projections of the states", "program": "our DFT code", "known_error": "In our tests on 61 crystals, our DFT code and VASP agreed within 0.05 eV on a centre and 1 point on a share nine times in ten, but another choice of orbitals often changes a share by 10 to 60% of itself, and typically moves a centre by 0.1 eV, or by 0.3 for an early metal's d and 0.7 for a metal's p."}, "notes": ["Our DFT code projects the states on free atoms' orbitals, made orthogonal by Löwdin's method, and our own script averages over energy, so counts and shares are approximate.", "A shell's centre is the mean energy of the middle 80% of its filled states, over all its element's atoms, and its marks are the means around their 10% and 90% points. Its count includes its share of the bonds, so a formally empty shell has one too.", "Energies are from the valence-band top, and states are counted down to −12 eV, or −17 for K 3p, Hf 5d and S 3p. A shell may have gaps between its marks, so its centre is a mean and needn't be a level. Weight in a distant band can pull a mark far out, and the centre too.", "The shares of the highest filled and the lowest empty state are means over any states that are degenerate with them. Those within 0.3 eV can differ, since a flatter band nearby can outweigh that state.", "The rest of the states lies in shells that aren't named, such as most elements' outer s, or in no orbital, as between the atoms. Most metals' empty p shells aren't projected on, so their neighbours' counts and shares take in part of that weight.", "These states are calculated without spin–orbit coupling, which would split Hf 5d.", "The remaining notes are on the crystal's structure and ground state.", "r²SCAN puts Cu's and Ag's filled d levels too high, so such a compound's gap is typically 0.6 to 1.1 eV too narrow, and can close."], "structure": {"cell": {"a": 8.317, "b": 3.823, "c": 9.355, "beta": 108.72}, "sites": [["K", "2e", 0.2656, 0.25, 0.2324], ["Ag", "2e", 0.4294, 0.25, 0.8927], ["Hf", "2e", 0.8179, 0.25, 0.3441], ["S", "2e", 0.3735, 0.25, 0.6168], ["S", "2e", 0.7602, 0.25, 0.0647], ["S", "2e", 0.9634, 0.25, 0.6379]], "relaxed_in": "r²SCAN", "starting_structure": "a calculated one, made by putting other elements into a structure from the Materials Project or the Crystallography Open Database and relaxing it with the learned potential PET-OMat"}, "values": {"filled_shells": {"K 3p": {"electrons_per_atom": 6.0, "centre_eV": -13.87, "lower_mark_eV": -14.0, "upper_mark_eV": -13.6}, "Ag 4d": {"electrons_per_atom": 9.7, "centre_eV": -4.11, "lower_mark_eV": -5.3, "upper_mark_eV": -1.9}, "Hf 5d": {"electrons_per_atom": 2.6, "centre_eV": null, "lower_mark_eV": null, "upper_mark_eV": -1.7}, "S 3p": {"electrons_per_atom": 4.8, "centre_eV": -2.76, "lower_mark_eV": -4.8, "upper_mark_eV": -1.0}}, "shares_within_0.3_eV_of_the_valence_band_top_percent": {"S 3p": 72, "Ag 4d": 19, "Hf 5d": 8, "the rest": 2}, "shares_within_0.3_eV_of_the_conduction_band_bottom_percent": {"Hf 5d": 73, "S 3p": 12, "Ag 4d": 1, "the rest": 14}, "shares_of_the_highest_filled_state_percent": {"S 3p": 75, "Ag 4d": 18, "Hf 5d": 7, "the rest": 1}, "shares_of_the_lowest_empty_state_percent": {"Hf 5d": 73, "S 3p": 10, "Ag 4d": 1, "the rest": 16}}, "ground_state": {"method": "r²SCAN", "program": "our DFT code", "energy_above_hull_meV_per_atom": 8, "magnetic_order": "none"}, "notes_on_the_results": {"notes": ["Part of Hf 5d lies far down, among the s bands, which pull its lower mark down to −11.5 eV, and can pull its centre too, which comes out at −4.08 eV, so neither is given as a value.", "The highest energy at which K 3p holds most of the states is −13.70 eV, and the next band begins 0.05 eV above that."]}, "run_times": {"this_property": ["Our DFT code, r²SCAN single point with density of states (12 atoms, 84 k-points, 735-point k-mesh for the density of states): 25 s on 16 vCPUs (AMD EPYC)."]}}